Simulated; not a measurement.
{"formula": "La2Sn2O7", "space_group": "Fd-3m", "property": "large polarons", "method": {"name": "r²SCAN, by Fröhlich's model and Feynman's solution of it, from the band masses, the Born charges and the vibrations at Γ", "program": "dft", "known_error": "In our tests on six simple semiconductors and halides, the electrons' coupling lay within 20% of the value that follows from measurements in five (listed by Devreese, arXiv:cond-mat/0004497) and was half of it in CuCl (whose measured phonon we took from memory), and holes, edges of d or f bands and compounds of Pb, Bi or Po weren't tested."}, "notes": ["Spin–orbit coupling is left out. Where the edge is made of the p, d or f levels of Sn, it can change a mass severalfold, and the other values change with the mass.", "Masses are in electron masses, at the polar phonons' energy from each band edge, and α is the Fröhlich coupling. The model leaves out short-range forces, which can trap a carrier whatever its α.", "The remaining notes are on the crystal's structure and ground state.", "The gap in r²SCAN is typically 20 to 30% too narrow, by our tests."], "structure": {"origin_choice": 2, "cell": {"a": 10.728}, "sites": [["La", "16c", 0, 0, 0], ["Sn", "16d", 0.5, 0.5, 0.5], ["O", "8a", 0.125, 0.125, 0.125], ["O", "48f", 0.4201, 0.125, 0.125]], "relaxed_in": "r²SCAN", "starting_structure": "a calculated one from the Materials Project"}, "values": {"electron_frohlich_coupling": 1.63, "electron_polaron_binding_meV": 103, "electron_polaron_mass_m_e": 0.49, "hole_frohlich_coupling": 3.46, "hole_polaron_binding_meV": 225, "hole_polaron_mass_m_e": 4.3, "mean_longitudinal_polar_phonon_meV": 62}, "ground_state": {"method": "r²SCAN", "program": "dft", "energy_above_hull_meV_per_atom": 0, "magnetic_order": "none"}, "notes_on_the_results": {"notes": ["ε∞ is 4.19 and ε₀ is 16.7, and 1/ε∞ − 1/ε₀, as a mean over directions, is 0.179. The longitudinal polar modes that screen most lie between 29 and 80 meV.", "Electrons, at Γ: the conductivity mass is 0.36, and α uses ⟨√m⟩² = 0.36. Summed over the polar modes, α is 1.63, and with a mean phonon of 62 meV the length √(ħ/2mω) is 13.1 Å. The polaron is bound by 103 meV, and its mass is 0.49.", "Holes, at Γ: the conductivity mass is 2.0, and α uses ⟨√m⟩² = 1.6, over 3 bands. Summed over the polar modes, α is 3.46, and with a mean phonon of 62 meV the length √(ħ/2mω) is 6.1 Å. The polaron is bound by 225 meV, and its mass is 4.3. The bands' mixing, which is left out, would make the polaron heavier. By direction and band, the masses run from about 0.45 to 3.8 or more, so one mass stands for them only roughly."]}, "run_times": {"this_property": ["r²SCAN DFPT Γ-point phonons, permittivity and Born charges with their ground state (22 atoms, 3×3×3 k-mesh, 4×4×4 k-mesh for the field's response in a reduced basis): 5.0 min on 16 vCPUs (AMD EPYC).", "r²SCAN single point with band energies (22 atoms, 3×3×3 k-mesh, bands at 49 k-points): 7 s on 16 vCPUs (AMD EPYC).", "Together these used 82 vCPU-minutes."]}}